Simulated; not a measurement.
{"formula": "Ca2CuRh3O8", "space_group": "Cm", "property": "lattice thermal conductivity", "of": {"temperature_K": 300}, "method": {"name": "the phonons' Boltzmann equation with three-phonon, four-phonon and isotope scattering but none by spins, and wave-like tunnelling between branches, on forces from r²SCAN", "program": "The DFT code, phono3py 4.13 and FourPhonon 1.3, with our own scripts for the force constants", "known_error": "In our test of r²SCAN near 300 K on 44 crystals that are bonded in three dimensions, it lay typically 13% above single crystals' measured values and 50% above polycrystals', and one in ten was off by a factor of 2. None of those was a metal or a magnet, or held hydrogen."}, "notes": ["The crystal is taken as perfectly ordered, and any mixing of its elements on one kind of site, as in a solid solution, would usually lower the conductivity, and greatly if their masses differ widely.", "The conductivity is a mean over directions, for the perfect lattice as it is at 0 K, whether or not that survives to this temperature.", "The force constants were fitted to the forces in 66 randomly displaced supercells, without the long-range forces of Born charges, for which the crystal's gap in r²SCAN is too narrow.", "The forces are those of the antiferromagnetic state that was calculated, at 0 K. Heat that the spins carry is left out, and so is their scattering of phonons. That scattering would lower the lattice's part, above all where the spins are disordered. In our test at 300 K, MnF₂, MnO and MnTe, and NiO and Fe₂O₃ with a U, came out at 0.7 to 1.4 times their measured conductivities, but Cr₂O₃ at 3.4 times.", "The strongest bonds set the cubic forces' share, which says little of a loosely held atom.", "The carriers' medians are weighted by the heat that each mode carries, and that of the free path needn't be the product of the other two. These medians follow whichever modes still carry the heat, so more scattering can raise them.", "Branches are counted from the lowest at each wavevector.", "The phonons' mesh has 630 wavevectors, and a listed mode's share of the heat is that of all its equivalent wavevectors together. The modes nearest Γ also stand for the longer waves that the mesh misses, so their shares, and those of the lowest frequencies, depend on the mesh.", "Tunnelling between branches is in the conductivity, and is left out of the shares of the heat and of the medians.", "An element's sites are numbered in the order in which the structure lists them.", "The heat capacity and the diffusivity too are the vibrations' alone.", "Wavevectors q are in the reciprocal axes of the conventional cell.", "The remaining notes are on the crystal's structure and ground state.", "r²SCAN binds monovalent Cu in oxides too weakly against divalent Cu and the metal, by about 0.1 eV for each Cu atom in our test against measurement. So it makes Cu₂O unstable against CuO and Cu, though the real one is stable.", "r²SCAN can choose the wrong magnetic order, or give one to a crystal that really has none."], "caution": "The crystal's structure or ground state is in some doubt; see the notes after the results.", "structure": {"cell": {"a": 10.469, "b": 6.286, "c": 6.589, "beta": 125.25}, "sites": [["Ca", "2a", 0, 0, 0], ["Ca", "2a", 0.3694, 0, 0.1086], ["Cu", "2a", 0.5632, 0, 0.7154], ["Rh", "2a", 0.0025, 0, 0.4966], ["Rh", "4b", 0.2531, 0.2513, 0.4999], ["O", "2a", 0.2424, 0, 0.6918], ["O", "2a", 0.2635, 0, 0.3161], ["O", "2a", 0.738, 0, 0.6872], ["O", "2a", 0.7651, 0, 0.3114], ["O", "4b", 0.0205, 0.2206, 0.2967], ["O", "4b", 0.4952, 0.2788, 0.7114]], "relaxed_in": "r²SCAN", "starting_structure": "a calculated one from the Alexandria database"}, "values": {"conductivity_W_per_m_K": 9.8, "conductivity_by_axis_W_per_m_K": {"a": 10, "b": 12, "c": 9.2}, "principal_conductivities_W_per_m_K": [6.6, 11, 12], "isotopically_pure_conductivity_W_per_m_K": 9.8, "conductivity_in_100_nm_grains_W_per_m_K": 5.6, "conductivity_by_axis_within_one_100_nm_grain_W_per_m_K": {"a": 6.0, "b": 7.1, "c": 4.9}, "frequency_below_which_heat_is_carried_in_100_nm_grains_cm-1": {"50%": 78, "90%": 220}, "percent_of_heat_by_the_lowest_three_branches_in_100_nm_grains": 65, "lattice_thermal_diffusivity_mm2_per_s": 3.9, "isochoric_heat_capacity_MJ_per_m3_K": 2.52, "heat_carriers": {"median_free_path_nm": 68, "median_speed_km_per_s": 2.9, "median_lifetime_ps": 18, "percent_of_heat_capacity_that_carries_half_the_heat": 0.76}, "frequency_below_which_heat_is_carried_cm-1": {"50%": 58, "90%": 176}, "percent_of_heat_by_frequency_cm-1": {"0 to 25": 12, "25 to 50": 29, "50 to 75": 23, "75 to 100": 14, "100 to 125": 5, "125 to 150": 3, "150 to 175": 4, "175 to 200": 3, "200 to 225": 2, "225 to 250": 2, "over 250": 4}, "percent_of_heat_by_branch": {"1": 22, "2": 29, "3": 28, "4": 3, "5": 2, "6": 2, "7 to 42": 13}, "modes_that_carry_the_most_heat": [{"branch": 3, "at": "q = (0, 1/9, 0)", "equivalent_wavevectors": 2, "frequency_cm-1": 41, "speed_km_per_s": 6.7, "lifetime_ps": 68, "percent_of_heat": 3.4}, {"branch": 3, "at": "q = (1/5, 1/9, −1/7)", "equivalent_wavevectors": 4, "frequency_cm-1": 60, "speed_km_per_s": 6.1, "lifetime_ps": 34, "percent_of_heat": 3.0}, {"branch": 3, "at": "q = (1/5, 1/9, 0)", "equivalent_wavevectors": 4, "frequency_cm-1": 56, "speed_km_per_s": 6.1, "lifetime_ps": 33, "percent_of_heat": 3.0}, {"branch": 2, "at": "q = (1/5, 0, 0)", "equivalent_wavevectors": 2, "frequency_cm-1": 22, "speed_km_per_s": 3.8, "lifetime_ps": 120, "percent_of_heat": 2.6}, {"branch": 3, "at": "q = (1/5, 0, −1/7)", "equivalent_wavevectors": 2, "frequency_cm-1": 45, "speed_km_per_s": 5.7, "lifetime_ps": 51, "percent_of_heat": 2.5}, {"branch": 3, "at": "q = (1/5, 0, 0)", "equivalent_wavevectors": 2, "frequency_cm-1": 40, "speed_km_per_s": 5.6, "lifetime_ps": 44, "percent_of_heat": 2.1}, {"branch": 3, "at": "q = (0, 0, 1/7)", "equivalent_wavevectors": 2, "frequency_cm-1": 47, "speed_km_per_s": 5.0, "lifetime_ps": 47, "percent_of_heat": 1.8}, {"branch": 2, "at": "q = (0, 1/9, 1/7)", "equivalent_wavevectors": 4, "frequency_cm-1": 34, "speed_km_per_s": 3.3, "lifetime_ps": 67, "percent_of_heat": 1.8}], "heat_capacity_weighted_anharmonic_linewidth_percent_of_frequency": 0.9, "cubic_forces_at_classical_thermal_displacements_percent_of_harmonic": 17, "four_phonon_percent_of_heat_carrying_phonons_scattering": 5, "tunnelling_percent_of_conductivity": 2}, "ground_state": {"method": "r²SCAN", "program": "dft", "energy_above_hull_meV_per_atom": 69, "magnetic_order": "antiferromagnetic"}, "notes_on_the_results": {"notes": ["The direction of the lowest principal value lies 18° from the normal to a and b.", "The conductivity would be 6% higher without four-phonon scattering, and unchanged in the relaxation-time approximation.", "Our own correction for the longest sound waves, which phono3py's mesh samples poorly, gives 14% of the conductivity.", "The grains' walls are taken to scatter every phonon. The conductivity in grains includes 0.20 W/(m K) of tunnelling, which was calculated again with the walls' scattering added to the modes' widths. The values by axis within one grain include tunnelling.", "By the fitted force constants, the lowest optical mode at Γ is 109 cm⁻¹, with 84% of its kinetic energy on Cu and 10% on Rh; and the lowest mode of the waves that double the cell, at q = (0, 0, 1/2), is 48 cm⁻¹, moving the atoms mostly along a, with 62% of its kinetic energy on Rh (42% on Rh2 and 20% on Rh1), 23% on O and 10% on Ca. A mode can be low because its atoms are heavy, so these shares needn't show which atom is held most loosely.", "A separate calculation of its harmonic spectrum, by frozen waves, found no imaginary mode at its own wavevectors.", "The remaining notes are on the crystal's structure and ground state.", "The crystal's relaxation began in space group R3m with 14 atoms in the primitive cell, and didn't keep that symmetry.", "Without a U, the gap in r²SCAN of a compound with moments on an open d shell can be several times too narrow.", "The ground state leaves out spin–orbit coupling, which is strong on Rh, and can change or remove the moments, and with them the order and any gap."]}, "run_times": {"this_property": ["Drawing of randomly displaced supercells: 2 s on 4 vCPUs (AMD EPYC).", "r²SCAN single point, 74 runs (spin-polarised): from 74 s (84 atoms, 16 k-points) to 13 min (140 atoms, 18 k-points) on 16 vCPUs (AMD EPYC), summing to 5.0 h.", "phono3py and FourPhonon, phonon Boltzmann transport with three-phonon scattering and randomly sampled four-phonon processes, after a fit of force constants to given forces (14 atoms, 630 three-phonon q-points): 10 min on 16 vCPUs (Intel Xeon).", "Together these used 82 vCPU-hours."]}}